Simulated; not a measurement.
{"formula": "Sr2YInS5", "space_group": "Cmc2_1", "property": "surface energy and band edges", "of": {"face": "(1 0 0)", "termination": "half a plane of Sr2YInS5, with Sr2YInS5 at 2.02 Å beneath it as cut"}, "method": {"name": "r²SCAN on a slab, with HSE06 for the band edges that are marked so", "program": "dft", "known_error": "In our tests on ten faces, ionisation energies were on average 0.4 eV off in HSE06 and 0.8 in r²SCAN, and up to 1.1 and 1.7 too low (MgO), and seven faces' affinities 0.3 and 0.4 eV off on average, and up to 0.9 and 1.2; the surface energy is untested."}, "notes": ["The band edges are the crystal's own, and leave out the face's states in the gap.", "The cut leaves half of one plane on each side, and a face that ends in a whole plane can have very different values.", "The slab is bare and stoichiometric. A learned potential (PET-OMat) chose its cut and starting positions, from which r²SCAN relaxed it, with its middle held. A reconstruction may have been missed.", "The remaining notes are on the crystal's structure and ground state.", "The gap in r²SCAN is typically 20 to 30% too narrow, by our tests."], "caution": "Some of these results are doubtful; see the notes after them.", "structure": {"cell": {"a": 4.039, "b": 17.176, "c": 12.698}, "sites": [["Sr", "4a", 0, 0.1121, 0], ["Sr", "4a", 0, 0.1388, 0.3823], ["Y", "4a", 0, 0.2134, 0.6734], ["In", "4a", 0, 0.4722, 0.2364], ["S", "4a", 0, 0.052, 0.6291], ["S", "4a", 0, 0.2846, 0.0284], ["S", "4a", 0, 0.3162, 0.3161], ["S", "4a", 0, 0.3691, 0.6879], ["S", "4a", 0, 0.4918, 0.9191]], "relaxed_in": "r²SCAN", "starting_structure": "a calculated one from the Alexandria database", "slab": {"atoms": 162, "thickness_A": 18.2, "surface_cell": {"a": 12.7, "b": 17.18, "gamma": 90.0}}}, "values": {"surface_energy_J_per_m2": 0.86, "ionisation_energy_eV": 5.36, "electron_affinity_eV": 3.06, "ionisation_energy_hse06_eV": 5.71, "electron_affinity_hse06_eV": 2.87, "gap_at_face_eV": 1.71, "filled_surface_states_above_valence_top_eV": 0.33, "empty_surface_states_below_conduction_bottom_eV": 0.26, "tensile_surface_stress_averaged_over_directions_N_per_m": 0.2, "outer_atoms_move_out_from_slab_middle_A": {"Sr": -0.29, "S": {"least": -0.15, "greatest": 0.27}, "In": -0.21, "Y": -0.38}}, "ground_state": {"method": "r²SCAN", "program": "dft", "energy_above_hull_meV_per_atom": 14, "magnetic_order": "none"}, "notes_on_the_results": {"notes": ["Relaxing moves S atoms by up to 1.1 Å, so the values are of a face that has rearranged, and may no longer end as it was cut.", "The cut breaks 11.0 Sr–S (3.04 to 3.32 Å), 3.7 Y–S (2.73 to 2.76 Å) and 2.8 In–S (2.47 to 2.79 Å) bonds per nm², for the two new faces together.", "Another cut of this face gives 0.96 J/m²."]}, "run_times": {"this_property": ["The learned potential PET-OMat, first guess at the structure, which DFT may not use (18 atoms): 9 s on 4 vCPUs (Intel Xeon).", "The learned potential PET-OMat, screening and relaxations of candidate slabs, 5 runs (at most 128 atoms): from 36 s (1 face) to 5.8 min (14 faces) on 16 vCPUs, summing to 12 min.", "r²SCAN relaxation in a fixed cell, 6 runs (cell with vacuum): from 29 s (36 atoms, 8 k-points, 7 steps) to 2.2 min (162 atoms, 2 k-points, 6 steps) on 16 vCPUs (AMD EPYC), summing to 6.8 min.", "r²SCAN single point, 7 runs: from 18 s (18 atoms, 48 k-points) to 64 s (36 atoms, 10 k-points, cell with vacuum) on 4 vCPUs (AMD EPYC), summing to 3.3 min.", "r²SCAN single point, 21 runs: from 16 s (108 atoms, 1 k-point, cell with vacuum) to 6.2 min (90 atoms, 42 k-points, cell with vacuum) on 16 vCPUs (AMD EPYC), summing to 37 min.", "r²SCAN single point (180 atoms, 21 k-points, cell with vacuum): 13 min on 32 vCPUs (Intel Xeon).", "r²SCAN single point with band energies, 3 runs (cell with vacuum): from 66 s (54 atoms, 10 k-points, bands at 21 k-points) to 9.4 min (162 atoms, 4 k-points, bands at 12 k-points) on 16 vCPUs (AMD EPYC), summing to 17 min.", "r²SCAN single point with band energies, 2 runs (18 atoms, bands at 1 k-point): 16 s (20 k-points) and 19 s (24 k-points) on 4 vCPUs (AMD EPYC).", "HSE06 single point, 4 runs: from 21 s (18 atoms, 24 k-points) to 92 s (108 atoms, 1 k-point, cell with vacuum) on 16 vCPUs (AMD EPYC), summing to 3.8 min.", "Together these used 28 vCPU-hours.", "These runs were for 8 cuts of its faces together."]}}